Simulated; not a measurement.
{"material": "CoAl(110) on W-ended WC(0001) (tungsten carbide structure)", "family": "metal films on conducting carbides and nitrides", "design": {"metal": "CoAl(110)", "substrate": "WC(0001):W"}, "interface": "CoAl(110) on W-ended WC(0001) (tungsten carbide structure)", "metal_structure": "caesium chloride", "model": "A clean film on a clean face, at 0 K. It is strained to a common cell with at least six of its atoms to a layer, and never to a smaller one or a multiple of that, even where the two lattices match, so it usually meets the face at many different sites. The work of adhesion is the work to part them, or twice the metal's surface energy if that is less. The contact angle follows from it by the Young–Dupré equation.", "method": "r²SCAN+rVV10 with PAW at 450 eV, in the DFT code. The learned potential PET-MAD searched for the face's reconstruction and the film's placing, and DFT relaxed the lowest that it found, with the ceramic's lower half held and the film's outer layers rigid. There is no dipole correction. Each material's crystal and surface energy, and an insulator's band edges, were calculated once beforehand, and aren't among this design's timed runs.", "check_against_measurements": {"summary": "The work of adhesion was compared with published wetting, mostly read at second hand (Samsonov 1980, Xiao 1996, Nicholas 1998, Frage 2002, and others). Nearly all is of liquid drops, whose works were divided by 0.78, the median ratio of the liquids' measured tensions to the calculated surface energies. Only six pairs on these crystals were scored, too few for a verdict. Changes between Ag, Cu, Co and Ni on TiN were 0.89 J/m² off, against 1.68 for predicting none. The one change of substrate was 2.7 J/m² off, against a single doubtful angle for Co on ZrN, so the least change is supported only for a change of metal. On TiN and TiC, Ag, Cu, Co and Sn came out 0.5 to 1.2 J/m² too high. Pairs that reacted in the laboratory or were disputed were left out, though some are allowed here, such as Co on TiC. The angle was not scored, and the height is unchecked. Those six are all on the rock salt structure. Two that were found later, Cu on Mo₂C and Ag on Ti₂SnC, were missed by 0.1 and 0.2 J/m². The second was calculated to wet fully, so its value is just twice silver's surface energy. The other structures are unchecked, as are films of Sb, Bi and compounds.", "properties": {"work of adhesion": {"bar": "missed, with an error in a change of 1.30 J/m² where at most 0.45 was allowed, on 4 independent changes where 8 were needed", "least_change_taken_as_resolved": "1.5 J/m²"}}}, "warnings": ["The film is perfectly ordered, and none of its elements is let gather at a face. Its contact angle is only formal."], "work_of_adhesion_J_per_m2": 4.77, "work_to_part_J_per_m2": 4.77, "work_to_part_before_sides_relax_J_per_m2": 5.36, "work_to_part_by_PET_MAD_J_per_m2": 4.58, "given_back_as_sides_relax_J_per_m2": {"film": 0.51, "ceramic": 0.08}, "contact_angle_degrees": 38, "metal_surface_energy_J_per_m2": 2.67, "ceramic_surface_energy_mean_of_both_faces_J_per_m2": 5.39, "first_layer_above_highest_ceramic_atom_angstrom": 2.22, "first_layer_to_nearest_ceramic_atom": {"Al–W": {"least_angstrom": 2.52, "mean_angstrom": 2.63, "film_atoms": 7, "film_atoms_near_the_least": 7, "near_means_within_angstrom": 0.35}, "Al–C": {"least_angstrom": 3.67, "mean_angstrom": 3.85, "film_atoms": 7, "film_atoms_near_the_least": 6, "near_means_within_angstrom": 0.35}, "Co–W": {"least_angstrom": 2.38, "mean_angstrom": 2.48, "film_atoms": 7, "film_atoms_near_the_least": 7, "near_means_within_angstrom": 0.35}, "Co–C": {"least_angstrom": 3.53, "mean_angstrom": 3.66, "film_atoms": 7, "film_atoms_near_the_least": 7, "near_means_within_angstrom": 0.35}}, "in_the_top_angstrom_of_a_cell_of_the_bare_face": "1 W", "area_angstrom2": 80.5, "film_principal_strains": [0.045, -0.0201], "angle_as_laid_between_film_shortest_in_plane_bond_and_face_shortest_repeat_degrees": 17.5, "k_mesh": [5, 2, 1], "crystals": ["CoAl is indexed in Pm-3m, with a = 2.818 Å, as DFT relaxed it. It started from the Materials Project's entry mp-284, which PET-MAD relaxed first."], "structure_relaxed_by_PET_MAD": {"cell_angstrom": [[4.36, 2.517, 0.0], [-10.173, 12.586, 0.0], [0.0, 0.0, 26.062]], "elements": ["W", "W", "W", "W", "W", "W", "W", "W", "W", "W", "W", "C", "C", "C", "C", "C", "C", "C", "C", "C", "C", "C", "W", "W", "W", "W", "W", "W", "W", "W", "W", "W", "W", "C", "C", "C", "C", "C", "C", "C", "C", "C", "C", "C", "W", "W", "W", "W", "W", "W", "W", "W", "W", "W", "W", "C", "C", "C", "C", "C", "C", "C", "C", "C", "C", "C", "Al", "Al", "Al", "Al", "Al", "Al", "Al", "Co", "Co", "Co", "Co", "Co", "Co", "Co", "Al", "Al", "Al", "Al", "Al", "Al", "Al", "Co", "Co", "Co", "Co", "Co", "Co", "Co", "Al", "Al", "Al", "Al", "Al", "Al", "Al", "Co", "Co", "Co", "Co", "Co", "Co", "Co", "Al", "Al", "Al", "Al", "Al", "Al", "Al", "Co", "Co", "Co", "Co", "Co", "Co", "Co"], "positions_angstrom": [[-7.33, 12.602, 12.313], [-5.875, 10.022, 12.33], [-4.455, 12.59, 12.303], [-4.287, 7.56, 12.293], [-2.895, 10.131, 12.321], [-2.936, 5.022, 12.338], [-1.404, 7.561, 12.318], [-1.44, 2.525, 12.354], [-0.014, 4.97, 12.263], [0.045, -0.042, 12.329], [1.515, 2.551, 12.26], [-7.292, 10.905, 10.926], [-5.795, 8.384, 10.902], [-4.38, 10.891, 10.92], [-4.349, 5.882, 10.904], [-2.869, 8.411, 10.916], [1.446, 5.874, 10.923], [-1.466, 5.875, 10.913], [2.932, 3.359, 10.895], [0.004, 3.342, 10.885], [-5.833, 13.419, 10.885], [1.438, 0.852, 10.888], [-7.272, 12.582, 9.47], [-5.818, 10.068, 9.477], [-4.367, 12.58, 9.478], [-4.353, 7.556, 9.478], [-2.906, 10.07, 9.476], [-2.906, 5.036, 9.479], [-1.449, 7.555, 9.476], [-1.453, 2.517, 9.476], [-0.003, 5.036, 9.471], [-0.0, 0.001, 9.47], [1.455, 2.518, 9.464], [-7.267, 10.908, 8.089], [-5.813, 8.391, 8.089], [-4.36, 10.908, 8.089], [-4.36, 5.874, 8.089], [-2.907, 8.391, 8.089], [1.453, 5.874, 8.089], [-1.453, 5.874, 8.089], [2.907, 3.356, 8.089], [0.0, 3.356, 8.089], [-5.813, 13.425, 8.089], [1.453, 0.839, 8.089], [-7.27, 12.587, 6.59], [-5.817, 10.07, 6.59], [-4.363, 12.587, 6.59], [-4.363, 7.553, 6.59], [-2.91, 10.07, 6.59], [-2.91, 5.036, 6.59], [-1.456, 7.553, 6.59], [-1.456, 2.518, 6.59], [-0.003, 5.036, 6.59], [4.357, 2.518, 6.59], [1.45, 2.518, 6.59], [-7.273, 10.909, 5.5], [-5.82, 8.392, 5.5], [-4.367, 10.909, 5.5], [-4.367, 5.874, 5.5], [-2.913, 8.392, 5.5], [1.447, 5.874, 5.5], [-1.46, 5.874, 5.5], [2.9, 3.357, 5.5], [-0.007, 3.357, 5.5], [-5.82, 13.426, 5.5], [1.447, 0.84, 5.5], [-4.653, 16.39, 14.556], [-11.828, 28.172, 14.586], [-7.248, 17.592, 14.886], [-8.408, 22.143, 14.616], [-5.486, 21.27, 14.582], [-11.072, 23.369, 14.599], [-9.131, 26.921, 14.589], [-5.109, 18.84, 14.492], [-2.656, 17.848, 14.462], [-7.554, 19.891, 14.518], [-8.824, 24.454, 14.603], [-10.544, 21.004, 14.537], [-11.307, 25.814, 14.609], [-13.946, 26.731, 14.516], [-3.741, 18.287, 16.6], [-5.331, 14.712, 16.548], [-6.365, 19.398, 16.609], [-7.435, 24.038, 16.577], [-9.098, 20.462, 16.566], [-10.099, 25.14, 16.585], [-12.769, 26.245, 16.569], [-5.858, 17.021, 16.646], [-3.159, 15.984, 16.549], [-4.242, 20.662, 16.655], [-9.631, 22.782, 16.622], [-6.912, 21.711, 16.579], [-12.284, 23.882, 16.61], [-10.58, 27.506, 16.605], [-4.513, 16.508, 18.57], [-11.988, 28.016, 18.57], [-7.212, 17.587, 18.57], [-8.25, 22.262, 18.57], [-5.551, 21.183, 18.57], [-10.95, 23.341, 18.57], [-9.289, 26.937, 18.57], [-5.032, 18.846, 18.57], [-2.333, 17.767, 18.57], [-7.731, 19.925, 18.57], [-8.77, 24.6, 18.57], [-10.43, 21.004, 18.57], [-11.469, 25.679, 18.57], [-14.168, 26.757, 18.57], [-3.683, 18.307, 20.562], [-5.344, 14.71, 20.562], [-6.382, 19.385, 20.562], [-7.42, 24.06, 20.562], [-9.081, 20.464, 20.562], [-10.119, 25.139, 20.562], [-12.818, 26.218, 20.562], [-5.863, 17.048, 20.562], [-3.164, 15.969, 20.562], [-4.202, 20.644, 20.562], [-9.6, 22.802, 20.562], [-6.901, 21.723, 20.562], [-12.299, 23.88, 20.562], [-10.638, 27.477, 20.562]]}, "structure_relaxed_by_DFT": {"cell_angstrom": [[4.36, 2.517, 0.0], [-10.173, 12.586, 0.0], [0.0, 0.0, 26.062]], "elements": ["W", "W", "W", "W", "W", "W", "W", "W", "W", "W", "W", "C", "C", "C", "C", "C", "C", "C", "C", "C", "C", "C", "W", "W", "W", "W", "W", "W", "W", "W", "W", "W", "W", "C", "C", "C", "C", "C", "C", "C", "C", "C", "C", "C", "W", "W", "W", "W", "W", "W", "W", "W", "W", "W", "W", "C", "C", "C", "C", "C", "C", "C", "C", "C", "C", "C", "Al", "Al", "Al", "Al", "Al", "Al", "Al", "Co", "Co", "Co", "Co", "Co", "Co", "Co", "Al", "Al", "Al", "Al", "Al", "Al", "Al", "Co", "Co", "Co", "Co", "Co", "Co", "Co", "Al", "Al", "Al", "Al", "Al", "Al", "Al", "Co", "Co", "Co", "Co", "Co", "Co", "Co", "Al", "Al", "Al", "Al", "Al", "Al", "Al", "Co", "Co", "Co", "Co", "Co", "Co", "Co"], "positions_angstrom": [[-7.305, 12.605, 12.291], [-5.858, 10.012, 12.309], [-4.45, 12.598, 12.29], [-4.312, 7.565, 12.267], [-2.891, 10.136, 12.301], [-2.948, 5.034, 12.316], [-1.417, 7.56, 12.301], [-1.433, 2.518, 12.322], [-0.03, 4.975, 12.25], [0.043, -0.035, 12.297], [1.514, 2.538, 12.248], [-7.29, 10.91, 10.938], [-5.798, 8.383, 10.898], [-4.391, 10.889, 10.928], [-4.366, 5.883, 10.91], [-2.874, 8.423, 10.928], [1.446, 5.872, 10.943], [-1.466, 5.867, 10.916], [2.946, 3.35, 10.916], [0.015, 3.344, 10.901], [-5.826, 13.421, 10.89], [1.455, 0.853, 10.895], [-7.271, 12.583, 9.46], [-5.817, 10.068, 9.465], [-4.366, 12.582, 9.468], [-4.355, 7.556, 9.464], [-2.906, 10.07, 9.464], [-2.908, 5.033, 9.468], [-1.453, 7.554, 9.466], [-1.451, 2.517, 9.472], [0.001, 5.035, 9.459], [0.004, 0.003, 9.459], [1.46, 2.518, 9.453], [-7.267, 10.908, 8.089], [-5.813, 8.391, 8.089], [-4.36, 10.908, 8.089], [-4.36, 5.874, 8.089], [-2.907, 8.391, 8.089], [1.453, 5.874, 8.089], [-1.453, 5.874, 8.089], [2.907, 3.356, 8.089], [0.0, 3.356, 8.089], [-5.813, 13.425, 8.089], [1.453, 0.839, 8.089], [-7.27, 12.587, 6.59], [-5.817, 10.07, 6.59], [-4.363, 12.587, 6.59], [-4.363, 7.553, 6.59], [-2.91, 10.07, 6.59], [-2.91, 5.036, 6.59], [-1.456, 7.553, 6.59], [-1.456, 2.518, 6.59], [-0.003, 5.036, 6.59], [4.357, 2.518, 6.59], [1.45, 2.518, 6.59], [-7.273, 10.909, 5.5], [-5.82, 8.392, 5.5], [-4.367, 10.909, 5.5], [-4.367, 5.874, 5.5], [-2.913, 8.392, 5.5], [1.447, 5.874, 5.5], [-1.46, 5.874, 5.5], [2.9, 3.357, 5.5], [-0.007, 3.357, 5.5], [-5.82, 13.426, 5.5], [1.447, 0.84, 5.5], [-4.694, 16.363, 14.53], [-11.813, 28.226, 14.561], [-7.257, 17.609, 14.844], [-8.441, 22.125, 14.587], [-5.455, 21.312, 14.546], [-11.078, 23.395, 14.589], [-9.125, 26.936, 14.583], [-5.134, 18.846, 14.46], [-2.728, 17.864, 14.392], [-7.493, 19.924, 14.454], [-8.845, 24.451, 14.544], [-10.626, 21.038, 14.463], [-11.27, 25.841, 14.544], [-13.873, 26.732, 14.447], [-3.747, 18.3, 16.554], [-5.333, 14.722, 16.521], [-6.37, 19.408, 16.567], [-7.457, 24.046, 16.54], [-9.103, 20.478, 16.525], [-10.103, 25.153, 16.544], [-12.751, 26.265, 16.525], [-5.87, 17.028, 16.602], [-3.17, 15.991, 16.5], [-4.248, 20.679, 16.608], [-9.652, 22.788, 16.581], [-6.912, 21.729, 16.524], [-12.289, 23.894, 16.581], [-10.57, 27.525, 16.565], [-4.52, 16.52, 18.528], [-11.994, 28.028, 18.528], [-7.219, 17.599, 18.528], [-8.257, 22.274, 18.528], [-5.558, 21.195, 18.528], [-10.956, 23.353, 18.528], [-9.295, 26.949, 18.528], [-5.039, 18.858, 18.528], [-2.34, 17.779, 18.528], [-7.738, 19.936, 18.528], [-8.776, 24.611, 18.528], [-10.437, 21.015, 18.528], [-11.475, 25.69, 18.528], [-14.174, 26.769, 18.528], [-3.689, 18.318, 20.521], [-5.35, 14.722, 20.521], [-6.388, 19.397, 20.521], [-7.426, 24.072, 20.521], [-9.087, 20.476, 20.521], [-10.125, 25.151, 20.521], [-12.824, 26.23, 20.521], [-5.869, 17.059, 20.521], [-3.17, 15.981, 20.521], [-4.208, 20.656, 20.521], [-9.606, 22.813, 20.521], [-6.907, 21.734, 20.521], [-12.305, 23.892, 20.521], [-10.644, 27.488, 20.521]]}, "run_times": ["search of a film's placings with PET-MAD (122 atoms): 76 s on 16 vCPUs (AMD EPYC).", "r²SCAN+rVV10 relaxation of a slab, 5 runs (56 to 122 atoms): 47 to 721 s each on 16 vCPUs (AMD EPYC, Intel Xeon)."]}